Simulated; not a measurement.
{"formula": "MnNb3O6", "space_group": "C2/m", "property": "relaxed structure and formation energy", "method": {"name": "r²SCAN+U (U = 1.7 eV on Mn)", "program": "dft", "known_error": "On oxides and halides with a U in our tests, it missed measured formation enthalpies by 0.03 eV per atom and volumes by 1% on average. Its competing phases and elements may have used any of our builds. Put on one zero, their energies agreed within 0.13 meV per atom in nine of ten, but about one magnetic run in fifty ended in another state."}, "notes": ["A learned potential took the relaxation's first steps, and DFT finished it. No distortion of lower symmetry was looked for, except any that an order of spins or orbitals brings, so the crystal may be unstable against one.", "The hull is built from a list of measured and predicted phases of these elements, in the same method. Most of those were relaxed by a learned potential and then loosely by DFT, which in a few left the potential's cell as it was.", "The energies of the metals with a U, and of O₂, F₂ and Cl₂, each have a shift that is fitted to measured formation enthalpies.", "A label such as Nb1 counts that element's sites, in the structure's order.", "The formation energy is relative to Mn's fitted energy, bcc Nb and O₂'s fitted energy.", "Its gap is called direct or indirect in the zone of the magnetic cell, which is twice as large as the crystal's primitive cell and folds its bands.", "In our tests on oxides of divalent Mn or Ni, the gap in r²SCAN with a U was mostly too narrow, by up to 1.8 eV.", "r²SCAN+U can choose the wrong magnetic order, or give one to a crystal that really has none."], "caution": "Some of these results are doubtful; see the notes after them.", "structure": {"cell": {"a": 9.661, "b": 10.153, "c": 6.562, "beta": 132.7}, "sites": [["Mn", "4i", 0.0187, 0, 0.2667], ["Nb", "4i", 0.4994, 0, 0.1965], ["Nb", "8j", 0.2219, 0.276, 0.2205], ["O", "4g", 0, 0.1497, 0], ["O", "4h", 0, 0.1464, 0.5], ["O", "8j", 0.1922, 0.3639, 0.9158], ["O", "8j", 0.198, 0.3663, 0.4728]], "relaxed_in": "r²SCAN+U (U = 1.7 eV on Mn)", "before_relaxation": {"source": "a measured one from the Crystallography Open Database", "space_group": "Immm", "cell": {"a": 6.534, "b": 7.106, "c": 10.142}, "sites": [["Mn", "4e", 0.2452, 0, 0], ["Nb", "4f", 0.2998, 0.5, 0], ["Nb", "8l", 0, 0.2239, 0.2761], ["O", "4i", 0, 0, 0.1521], ["O", "4j", 0.5, 0, 0.1463], ["O", "16o", 0.2232, 0.3057, 0.1342]]}}, "values": {"formation_energy_eV_per_atom": -2.621, "energy_above_hull_meV_per_atom": 21, "band_gap_eV": 0.1, "gap_is_direct": false, "least_direct_gap_eV": 0.19, "density_g_per_cm3": 6.03, "volume_Å3_per_atom": 11.83, "magnetic_order": "antiferromagnetic", "kind_of_order_is_decided_in_this_method": true, "net_moment_μB_per_formula_unit": 0.0, "dimensions_of_bonding": 3, "is_polar": false, "nearest_neighbours_Å": {"Nb–O": 2.01, "Mn–O": 2.23}, "neighbours": {"Mn": "8 O (4 at 2.23, 2 at 2.43 and 2 at 2.70 Å) [distorted MnO₈ cube]", "Nb1": "4 O (2 at 2.01 and 2 at 2.02 Å) and 5 Nb (1 at 2.59, 2 at 3.05 and 2 at 3.06 Å)", "Nb2": "6 O at 2.02 to 2.15 Å and 2 Nb at 3.05 and 3.06 Å [NbO₆ octahedron, angles 73 to 126°]", "O1": "2 Nb at 2.03 Å and 2 Mn at 2.23 Å", "O2": "2 Nb at 2.13 Å and 2 Mn at 2.23 Å", "O3 and O4": "3 Nb at 2.01 to 2.15 Å and 1 Mn at 2.43 to 2.70 Å"}, "shortest_distances_of_other_pairs_Å": {"Mn–Mn": 3.27, "Mn–Nb": 3.37}, "lowest_mixture_of_other_formulas": [{"formula": "Mn3Nb6O11", "space_group": "P-3m1", "share_of_atoms": 0.429, "formation_energy_eV_per_atom": -2.458, "structure_is_from": "the Materials Project"}, {"formula": "MnNb2O6", "space_group": "Pbcn", "share_of_atoms": 0.321, "formation_energy_eV_per_atom": -2.861, "structure_is_from": "the Materials Project"}, {"formula": "Nb2O3", "space_group": "R-3", "share_of_atoms": 0.25, "formation_energy_eV_per_atom": -2.675, "structure_is_by_analogy": true}], "energy_above_that_mixture_meV_per_atom": 21}, "measured": ["Measured at 298 K, in space group Immm: a = 6.534 Å, b = 7.106 Å and c = 10.142 Å (Hannerz et al., Solid State Sciences 1, 567, 1999; COD 1519036). The relaxed volume is 0.5% larger. The relaxed crystal is less symmetric than the measured one: its cell's shape differs by strains of up to 0.3%, and its atoms are displaced by up to 0.13 Å.", "Measured on MnNb3O6 (Immm): volume 11.77 Å³/atom (298 K, diffraction)."], "notes_on_the_results": {"notes": ["The crystal's relaxation began in space group Immm with 20 atoms in the primitive cell, and didn't keep that symmetry.", "Through its 8 O, Mn shares edges with 2 Mn and 10 Nb. Through its 4 O, Nb1 shares edges with 2 Mn, and corners with 8 Nb (Nb–O–Nb 98 to 146°). Through its 6 O, Nb2 shares edges with 4 Mn and 2 Nb, and corners with 6 Nb (Nb–O–Nb 98 to 146°).", "Another structure of this formula, a measured one (COD 1519036) in space group Immm, lies 2 meV per atom above the crystal, which counts as a tie, and has nearly the same volume.", "Occupations of the d shells' natural orbitals, out of 1 for each spin, with U = 1.7 eV on Mn: Mn, majority 1.00 × 3, 0.99 × 2 and minority 0.09, 0.05, 0.04, 0.03 × 2.", "The electrons with a U may settle in several states, and this is the lowest that a search found in this cell."]}, "run_times": {"relaxation_and_ground_state": ["r²SCAN+U single point, 4 runs (20 atoms, 48 k-points, spin-polarised): 11 to 24 s each on 4 vCPUs (AMD EPYC), summing to 65 s.", "r²SCAN+U single point, 18 runs (spin-polarised): from 8 s (40 atoms, 16 k-points, light settings) to 1.7 min (40 atoms, 192 k-points) on 16 vCPUs (AMD EPYC), summing to 8.0 min.", "r²SCAN+U search for the lowest filling of the orbitals, 3 runs (spin-polarised, light settings): from 15 s (40 atoms, 9 k-points) to 71 s (20 atoms, 12 k-points) on 4 vCPUs (AMD EPYC), summing to 2.0 min.", "r²SCAN+U relaxation, 5 runs (spin-polarised): from 27 s (20 atoms, 192 k-points, 6 steps) to 69 s (40 atoms, 100 k-points, 5 steps) on 16 vCPUs (AMD EPYC), summing to 4.2 min.", "r²SCAN+U single point with band energies, 2 runs (40 atoms, 192 k-points, spin-polarised): 52 s (bands at 29 k-points) and 79 s (bands at 79 k-points) on 16 vCPUs (AMD EPYC).", "Together these used 4.1 vCPU-hours."]}}